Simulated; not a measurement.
{"formula": "BiGaAlSe4", "space_group": "P4/nnc", "property": "band gap", "method": {"name": "HSE06, without phonons or spin–orbit coupling, but for the values that name the coupling", "program": "dft", "known_error": "In our tests on 56 compounds of Tl, Pb or Bi, HSE06 without spin–orbit coupling missed the measured gap by 0.5 eV on average, and was usually too wide."}, "notes": ["The change that spin–orbit coupling makes to the gap is from HSE06 made self-consistent with it.", "HSE06's band edges weren't searched for again with the coupling, so its gap with that may really be narrower.", "In our tests on 16 gaps under 4 eV, HSE06 with the coupling was 0.2 eV narrower than measured on average, and it can be 1 eV narrower in an ionic crystal."], "caution": "The crystal's structure or ground state is in some doubt; see the notes after the results.", "values": {"band_gap_eV": 2.9, "gap_type": "indirect, but nearly direct", "valence_top_at": "A", "conduction_bottom_at": "R", "least_direct_gap_eV": 2.92, "least_direct_gap_at": "A", "band_gap_with_spin_orbit_eV": 2.01, "gap_type_with_spin_orbit": "indirect", "least_direct_gap_with_spin_orbit_eV": 2.23}, "structure": {"origin_choice": 2, "cell": {"a": 7.779, "c": 12.482}, "sites": [["Bi", "4e", 0.25, 0.25, 0.1234], ["Ga", "4c", 0.25, 0.75, 0.75], ["Al", "4d", 0.25, 0.75, 0], ["Se", "16k", 0.0768, 0.5889, 0.1245]], "relaxed_in": "r²SCAN+rVV10", "starting_structure": "a calculated one from the Open Quantum Materials Database"}, "ground_state": {"method": "r²SCAN+rVV10", "program": "dft", "energy_above_hull_meV_per_atom": 2, "band_gap_eV": 2.48, "band_gap_with_spin_orbit_eV": 1.71, "magnetic_order": "none"}, "notes_on_the_results": {"notes": ["The remaining notes are on the crystal's structure and ground state.", "The ground state's band edges weren't searched for again with spin–orbit coupling, so its gap with that may be too wide."]}, "run_times": {"this_property": ["HSE06 single point with band energies (28 atoms, 18 k-points, bands at 7 k-points): 41 s on 32 vCPUs (AMD EPYC).", "HSE06 single point with band energies (28 atoms, 8 k-points, bands at 3 k-points): 61 s on 16 vCPUs (AMD EPYC).", "HSE06+SOC single point with band energies (28 atoms, 8 k-points, bands at 3 k-points): 4.0 min on 32 vCPUs (AMD EPYC).", "Together these used 2.8 vCPU-hours."]}}